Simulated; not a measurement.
{"formula": "Cd2SeS", "space_group": "P-4m2", "property": "spin–orbit splittings at the band edges", "method": {"name": "r²SCAN with spin–orbit coupling", "program": "dft", "known_error": "In our tests on 11 semiconductors with no atom heavier than tellurium, r²SCAN's split-off energies were typically 5% under the measured ones (in Carrier and Wei, arXiv:cond-mat/0403409), while its gaps are usually too narrow, and its spin splittings have had only one test against measurement (Sakano et al., arXiv:1205.3005)."}, "notes": ["The bands, and so the gap, were made self-consistent with spin–orbit coupling, with no atom moved.", "The remaining notes are on the crystal's structure and ground state.", "The gap in r²SCAN+rVV10 is typically 20 to 30% too narrow, by our tests."], "values": {"r²SCAN_gap_without_the_coupling_eV": 1.26, "r²SCAN_gap_with_the_coupling_eV": 1.19, "valence_top_at": "Γ", "conduction_bottom_at": "Γ", "valence_split_off_energy_eV": 0.21, "valence_spin_splitting_meV": 0, "valence_spin_splitting_coefficient_α_eV_Å": "under 0.05", "conduction_spin_splitting_meV": 0, "conduction_spin_splitting_coefficient_α_eV_Å": "under 0.05"}, "structure": {"cell": {"a": 4.226, "c": 5.973}, "sites": [["Cd", "2g", 0, 0.5, 0.2621], ["Se", "1a", 0, 0, 0], ["S", "1c", 0.5, 0.5, 0.5]], "relaxed_in": "r²SCAN+rVV10", "starting_structure": "a calculated one from the Open Quantum Materials Database"}, "ground_state": {"method": "r²SCAN+rVV10", "program": "dft", "energy_above_hull_meV_per_atom": 7, "magnetic_order": "none"}, "notes_on_the_results": {"notes": ["Without the coupling, the valence edge at Γ has three levels within 46 meV. With it, the second pair of levels there lies 40 meV lower than the first, and the third 238 meV lower. That fits one threefold level which the crystal field has split, with a split-off energy of 214 meV, though the levels' orbitals weren't examined.", "Without the coupling, the conduction edge isn't a threefold level that lies clear of the other bands, so it gets no split-off energy.", "Spins at the valence edge: the band's two branches lie within 1 meV of each other. Near Γ they have no splitting that is linear in k, or one with a coefficient under 0.05 eV Å.", "Spins at the conduction edge: the band's two branches lie within 1 meV of each other. Near Γ they have no splitting that is linear in k, or one with a coefficient under 0.05 eV Å."]}, "run_times": {"this_property": ["r²SCAN single point, 2 runs (4 atoms): 4 s (96 k-points) and 8 s (392 k-points) on 4 vCPUs (AMD EPYC).", "r²SCAN single point with band energies, 2 runs (4 atoms, 96 k-points): 6 s (bands at 3 k-points) and 7 s (bands at 78 k-points) on 4 vCPUs (AMD EPYC).", "r²SCAN+SOC single point with band energies (4 atoms, 96 k-points, with a search for the band edges over many further k-points): 8 s on 16 vCPUs (AMD EPYC).", "Together these used 3.8 vCPU-minutes."]}}